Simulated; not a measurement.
{"formula": "Cs3AcV2S8", "space_group": "P-3m1", "property": "effective masses", "method": {"name": "r²SCAN+rVV10 without spin–orbit coupling or phonons, as the bare bands' conductivity masses, averaged over each edge's carriers at 300 K", "program": "The DFT code and BoltzTraP2 26.3.1", "known_error": "In our tests against HSE06 with spin–orbit coupling, r²SCAN's mean masses were 8% off for the electrons of 12 semiconductors and 13% off for the holes of nine, which were mostly too light."}, "notes": ["A carrier's mass is the harmonic mean over directions.", "The distance to the next band is the least at one k-point, among the states within 0.1 eV of the edge.", "Spin–orbit coupling on its heavy atoms can change the masses markedly.", "The remaining notes are on the crystal's structure and ground state.", "The gap in r²SCAN+rVV10 is typically 20 to 30% too narrow, by our tests."], "structure": {"cell": {"a": 7.42, "c": 9.569}, "sites": [["Cs", "1a", 0, 0, 0], ["Cs", "2d", "1/3", "2/3", 0.3451], ["Ac", "1b", 0, 0, 0.5], ["V", "2d", "1/3", "2/3", 0.77], ["S", "2d", "1/3", "2/3", 0.9856], ["S", "6i", 0.1751, 0.8249, 0.6923]], "relaxed_in": "r²SCAN+rVV10", "starting_structure": "a calculated one from the Alexandria database"}, "values": {"electron_mass_mₑ": 1.8, "electron_masses_by_direction_mₑ": {"in the ab plane": 1.4, "along c": 3.5}, "electron_density_of_states_mass_mₑ": 3.2, "effective_density_of_conduction_states_at_300_K_per_cm3": 1.4e+20, "conduction_bottom_at": "Γ", "distance_to_the_next_conduction_band_eV": 0.0, "hole_mass_mₑ": 1.9, "hole_masses_by_direction_mₑ": {"in the ab plane": 1.8, "along c": 2.3}, "hole_density_of_states_mass_mₑ": 6.1, "effective_density_of_valence_states_at_300_K_per_cm3": 3.8e+20, "valence_top_at": "M", "distance_to_the_next_valence_band_eV": 0.0}, "ground_state": {"method": "r²SCAN+rVV10", "program": "dft", "energy_above_hull_meV_per_atom": 74, "magnetic_order": "none"}, "notes_on_the_results": {"notes": ["Two bands meet at the conduction bottom, to within 5 meV."]}, "run_times": {"this_property": ["r²SCAN+rVV10 single point with band energies, 5 runs (14 atoms, 18 k-points): from 11 s (bands at 24 k-points) to 78 s (bands at 320 k-points) on 16 vCPUs (Intel Xeon), summing to 4.4 min.", "r²SCAN+rVV10 single point with band energies, 2 runs (14 atoms, 18 k-points): 57 s (bands at 1 k-point) and 2.0 min (bands at 7 k-points) on 4 vCPUs (Intel Xeon).", "BoltzTraP2, band interpolation and Boltzmann transport (14 atoms, 10 bands, 392 irreducible k-points): 13 s on 4 vCPUs (Intel Xeon).", "Together these used 82 vCPU-minutes."]}}